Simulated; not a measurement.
{"formula": "Sc2ZrTe4", "space_group": "C2/m", "property": "electric field gradients and quadrupole couplings", "method": {"name": "r²SCAN+rVV10", "program": "dft", "known_error": "In our tests on 74 crystals, 83 quadrupole couplings of various elements lay typically 10% from the measured ones, and within 25% four times in five, though small ones can be far off."}, "notes": ["The gradients are for atoms at rest. Vzz is the tensor's principal value of largest size. A coupling is the size of eQVzz/h, for the isotope's tabulated quadrupole moment Q (Stone, IAEA, INDC(NDS)-0833, 2021). A site's number counts its element's sites in the structure's order.", "Spin–orbit coupling is left out, which can move the gradients at and beside Te. In our tests it moved some heavy elements' by next to nothing, and Bi's in Bi₂Se₃ by over half."], "caution": "Some of these results are doubtful; see the notes after them.", "structure": {"cell": {"a": 15.035, "b": 4.109, "c": 7.269, "beta": 118.51}, "sites": [["Sc", "4i", 0.248, 0, 0.2263], ["Zr", "2a", 0, 0, 0], ["Te", "4i", 0.1177, 0, 0.7788], ["Te", "4i", 0.3733, 0, 0.6983]], "relaxed_in": "r²SCAN+rVV10", "starting_structure": "a calculated one from the Alexandria database"}, "values": {"sites": {"Sc": {"Vzz_1e21_V_per_m2": -2.27, "asymmetry": 0.01, "Vzz_axis": "at 59° to its shortest bond (to Te)", "isotope": "45Sc", "quadrupole_coupling_size_MHz": 12.1, "highest_NQR_line_MHz": 2.59}, "Zr": {"Vzz_1e21_V_per_m2": -8.47, "asymmetry": 0.67, "isotope": "91Zr", "quadrupole_coupling_size_MHz": 36.1, "highest_NQR_line_MHz": 10.1}, "Te1": {"Vzz_1e21_V_per_m2": -3.99, "asymmetry": 0.9}, "Te2": {"Vzz_1e21_V_per_m2": -5.79, "asymmetry": 0.19}}}, "ground_state": {"method": "r²SCAN+rVV10", "program": "dft", "energy_above_hull_meV_per_atom": 30, "magnetic_order": "none"}, "notes_on_the_results": {"notes": ["At Zr, Te1 and Te2, a coarser mesh of k-points may change the gradient by up to a quarter, or by 0.04 × 10²¹ V/m² where it is small.", "Where the asymmetry is near 1, Vzz's sign and axis say little."]}, "run_times": {"this_property": ["r²SCAN+rVV10 single point with electric field gradients, 2 runs (7 atoms): 26 s (1,024 k-points) and 79 s (2,304 k-points) on 16 vCPUs (Intel Xeon)."]}}